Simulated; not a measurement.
{"series": "On β-ZrF₄(100) with one added ZrF₄ unit, AlCl(CH₃)₂ hands one Cl after another to one Zr atom", "what_changes": "the number that the atom has already", "about": "These values are gathered from the members' own records, and the series may have further members that aren't given here. A pair of members is compared in the methods that have both. The methods disagree on it if two put it in opposite orders, each by more than any stated margin, and it's otherwise too close to tell if one is within that margin. Signs are counted likewise. A percentage is null where the mean size is within the margin. Agreement between methods doesn't show that they're right.", "quantities": [{"quantity": "the largest rise on the whole way from the reactants to the products, any desorption included, in eV", "methods_and_checks": ["A model of a step in thermal atomic layer etching. Materials and reagents are varied systematically, so this pair needn't be a known or workable etch. A star marks what is bound to the surface. Each gas is the one written molecule, though some would condense or form dimers, as those of Al and Ga do strongly. Plane-wave PAW DFT on slabs in the DFT code, with no zero-point terms. A learned potential proposed the structures, r²SCAN+rVV10 converged them, and any other method is a single point on those. This sort missed our check against the temperatures at which chlorosilanes begin to exchange Cl for F on fluoride powders, which tests only an order. Over 14 cases, the path's highest point over the free reagent in r²SCAN+rVV10 put 16 of 22 like pairs (73%) in the measured order, where the mark was 75% and chance gives 50%. No other reagent or sort of surface was tested. Si(CH₃)₄, which doesn't react, lay above SiCl₄ on 5 of the 5 fluorides that have both values, where the mark was 5 of 6. No single step's measured barrier was found. RPBE has no dispersion term, so can put a state that dispersion binds, as it does a large adsorbed molecule, far too high. The methods' agreement is therefore also counted without it. A search with twice the effort and another seed led DFT to a highest saddle or a product over 0.1 eV lower in 8 of 28 repeated cases (by up to 1.19 eV), and to another sort of outcome in 3. On bare oxides alone, it found a lower one in 4 of 7. "], "members": [{"member": "0", "note": "F* + AlCl(CH₃)₂ → Cl* + AlF(CH₃)₂. Al goes to a terminal F that isn't bonded to that Zr atom. The Al–F bond is already made at the path's start, and its forming may have a barrier. In r²SCAN+rVV10 this path's own products lie 1.4 eV above the saddle. Its starting surface lies 0.1 eV above its lowest form. In r²SCAN+rVV10 it is the leaving molecule's desorption (with any later settling of the surface), after the exchange, from the most strongly bound state that was found, into which no path was calculated. Along the path alone it's 2.04 eV. It runs up to products 0.2 eV above their lowest form. Its own record lists a doubt.", "r²SCAN+rVV10": 2.49, "HSE06-D3(BJ)": 2.33, "rev-vdW-DF2": 2.01, "RPBE": 0.75, "ωB97M-V": 2.46}, {"member": "1", "note": "F* + AlCl(CH₃)₂ → Cl* + AlF(CH₃)₂. Al goes to a terminal F of the same Zr atom. In r²SCAN+rVV10 this path's own products lie 1.0 eV above the saddle. No path was converged up to one of its minima, so a higher saddle may lie there. Its starting surface lies 0.1 eV above its lowest form. In r²SCAN+rVV10 it is the leaving molecule's desorption (with any later settling of the surface), after the exchange, from the most strongly bound state that was found, into which no path was calculated. Along the path alone it's 2.16 eV. It runs up to products 0.2 eV above their lowest form. Its own record lists a doubt.", "r²SCAN+rVV10": 2.55, "HSE06-D3(BJ)": 2.47, "rev-vdW-DF2": 2.16, "RPBE": 1.12, "ωB97M-V": 2.56}, {"member": "2", "note": "F* + AlCl(CH₃)₂ → Cl* + AlF(CH₃)₂. Al goes to a bridging F of the same Zr atom. In r²SCAN+rVV10 this path's own products lie 0.7 eV above the saddle. No path was converged up to one of its minima, so a higher saddle may lie there. The forms with several ligands are from one search alone. In r²SCAN+rVV10 it is the leaving molecule's desorption (with any later settling of the surface), after the exchange, from the most strongly bound state that was found, into which no path was calculated. Along the path alone it's 1.94 eV. It runs up to products 0.1 eV above their lowest form. Its own record lists a doubt. ", "r²SCAN+rVV10": 2.46, "HSE06-D3(BJ)": 2.33, "rev-vdW-DF2": 1.96, "RPBE": 0.84, "ωB97M-V": 2.44}], "agreement": {"margin": 0.03, "all methods but RPBE": {"on_each_member's_sign": {"agree": 3, "disagree": 0}, "on_each_pair's_order": {"agree": 2, "disagree": 0, "too_close_to_tell": 1}}, "all methods": {"on_each_member's_sign": {"agree": 3, "disagree": 0}, "on_each_pair's_order": {"agree": 2, "disagree": 1}}, "HSE06-D3(BJ) against r²SCAN+rVV10": {"on_each_member's_sign": {"agree": 3, "disagree": 0}, "on_each_pair's_order": {"agree": 2, "disagree": 0, "too_close_to_tell": 1}, "mean_difference": -0.123, "mean_absolute_difference_as_percent_of_the_mean_size": 4.9, "mean_absolute_difference_in_changes_between_members_as_percent_of_their_mean_size": 88.9}, "rev-vdW-DF2 against r²SCAN+rVV10": {"on_each_member's_sign": {"agree": 3, "disagree": 0}, "on_each_pair's_order": {"agree": 2, "disagree": 0, "too_close_to_tell": 1}, "mean_difference": -0.457, "mean_absolute_difference_as_percent_of_the_mean_size": 18.3, "mean_absolute_difference_in_changes_between_members_as_percent_of_their_mean_size": 122.2}, "ωB97M-V against r²SCAN+rVV10": {"on_each_member's_sign": {"agree": 3, "disagree": 0}, "on_each_pair's_order": {"agree": 2, "disagree": 0, "too_close_to_tell": 1}, "mean_difference": -0.0133, "mean_absolute_difference_as_percent_of_the_mean_size": 0.8, "mean_absolute_difference_in_changes_between_members_as_percent_of_their_mean_size": 44.4}, "RPBE against r²SCAN+rVV10": {"on_each_member's_sign": {"agree": 3, "disagree": 0}, "on_each_pair's_order": {"agree": 2, "disagree": 0, "too_close_to_tell": 1}, "mean_difference": -1.6, "mean_absolute_difference_as_percent_of_the_mean_size": 63.9, "mean_absolute_difference_in_changes_between_members_as_percent_of_their_mean_size": 344.4}}}, {"quantity": "the adsorption energy, in eV", "methods_and_checks": ["A model of a step in thermal atomic layer etching. Materials and reagents are varied systematically, so this pair needn't be a known or workable etch. A star marks what is bound to the surface. Each gas is the one written molecule, though some would condense or form dimers, as those of Al and Ga do strongly. Plane-wave PAW DFT on slabs in the DFT code, with no zero-point terms. A learned potential proposed the structures, r²SCAN+rVV10 converged them, and any other method is a single point on those. This sort missed our check against the temperatures at which chlorosilanes begin to exchange Cl for F on fluoride powders, which tests only an order. Over 14 cases, the path's highest point over the free reagent in r²SCAN+rVV10 put 16 of 22 like pairs (73%) in the measured order, where the mark was 75% and chance gives 50%. No other reagent or sort of surface was tested. Si(CH₃)₄, which doesn't react, lay above SiCl₄ on 5 of the 5 fluorides that have both values, where the mark was 5 of 6. No single step's measured barrier was found. RPBE has no dispersion term, so can put a state that dispersion binds, as it does a large adsorbed molecule, far too high. The methods' agreement is therefore also counted without it. A search with twice the effort and another seed led DFT to a highest saddle or a product over 0.1 eV lower in 8 of 28 repeated cases (by up to 1.19 eV), and to another sort of outcome in 3. On bare oxides alone, it found a lower one in 4 of 7. "], "members": [{"member": "0", "note": "F* + AlCl(CH₃)₂ → Cl* + AlF(CH₃)₂. The gas is bound as an adduct, by its Al to the surface's F. Its starting surface lies 0.1 eV above its lowest form. Its own record lists a doubt.", "r²SCAN+rVV10": -1.87, "HSE06-D3(BJ)": -1.74, "rev-vdW-DF2": -1.45, "RPBE": -0.09, "ωB97M-V": -1.89}, {"member": "1", "note": "F* + AlCl(CH₃)₂ → Cl* + AlF(CH₃)₂. The gas is bound as an adduct, by its Al to the surface's F. Its starting surface lies 0.1 eV above its lowest form. Its own record lists a doubt.", "r²SCAN+rVV10": -1.88, "HSE06-D3(BJ)": -1.76, "rev-vdW-DF2": -1.47, "RPBE": -0.09, "ωB97M-V": -1.9}, {"member": "2", "note": "F* + AlCl(CH₃)₂ → Cl* + AlF(CH₃)₂. The gas is bound as an adduct, by its Al to the surface's F. The forms with several ligands are from one search alone. Its own record lists a doubt.", "r²SCAN+rVV10": -1.75, "HSE06-D3(BJ)": -1.67, "rev-vdW-DF2": -1.42, "RPBE": -0.42, "ωB97M-V": -1.72}], "agreement": {"margin": 0.03, "all methods but RPBE": {"on_each_member's_sign": {"agree": 3, "disagree": 0}, "on_each_pair's_order": {"agree": 1, "disagree": 0, "too_close_to_tell": 2}}, "all methods": {"on_each_member's_sign": {"agree": 3, "disagree": 0}, "on_each_pair's_order": {"agree": 0, "disagree": 2, "too_close_to_tell": 1}}, "HSE06-D3(BJ) against r²SCAN+rVV10": {"on_each_member's_sign": {"agree": 3, "disagree": 0}, "on_each_pair's_order": {"agree": 2, "disagree": 0, "too_close_to_tell": 1}, "mean_difference": 0.11, "mean_absolute_difference_as_percent_of_the_mean_size": 6.0, "mean_absolute_difference_in_changes_between_members_as_percent_of_their_mean_size": 38.5}, "rev-vdW-DF2 against r²SCAN+rVV10": {"on_each_member's_sign": {"agree": 3, "disagree": 0}, "on_each_pair's_order": {"agree": 1, "disagree": 0, "too_close_to_tell": 2}, "mean_difference": 0.387, "mean_absolute_difference_as_percent_of_the_mean_size": 21.1, "mean_absolute_difference_in_changes_between_members_as_percent_of_their_mean_size": 69.2}, "ωB97M-V against r²SCAN+rVV10": {"on_each_member's_sign": {"agree": 3, "disagree": 0}, "on_each_pair's_order": {"agree": 2, "disagree": 0, "too_close_to_tell": 1}, "mean_difference": -0.00333, "mean_absolute_difference_as_percent_of_the_mean_size": 1.3, "mean_absolute_difference_in_changes_between_members_as_percent_of_their_mean_size": 38.5}, "RPBE against r²SCAN+rVV10": {"on_each_member's_sign": {"agree": 3, "disagree": 0}, "on_each_pair's_order": {"agree": 0, "disagree": 2, "too_close_to_tell": 1}, "mean_difference": 1.63, "mean_absolute_difference_as_percent_of_the_mean_size": 89.1, "mean_absolute_difference_in_changes_between_members_as_percent_of_their_mean_size": 353.8}}}, {"quantity": "the reaction energy, in eV", "methods_and_checks": ["A model of a step in thermal atomic layer etching. Materials and reagents are varied systematically, so this pair needn't be a known or workable etch. A star marks what is bound to the surface. Each gas is the one written molecule, though some would condense or form dimers, as those of Al and Ga do strongly. Plane-wave PAW DFT on slabs in the DFT code, with no zero-point terms. A learned potential proposed the structures, r²SCAN+rVV10 converged them, and any other method is a single point on those. This sort missed our check against the temperatures at which chlorosilanes begin to exchange Cl for F on fluoride powders, which tests only an order. Over 14 cases, the path's highest point over the free reagent in r²SCAN+rVV10 put 16 of 22 like pairs (73%) in the measured order, where the mark was 75% and chance gives 50%. No other reagent or sort of surface was tested. Si(CH₃)₄, which doesn't react, lay above SiCl₄ on 5 of the 5 fluorides that have both values, where the mark was 5 of 6. No single step's measured barrier was found. RPBE has no dispersion term, so can put a state that dispersion binds, as it does a large adsorbed molecule, far too high. The methods' agreement is therefore also counted without it. A search with twice the effort and another seed led DFT to a highest saddle or a product over 0.1 eV lower in 8 of 28 repeated cases (by up to 1.19 eV), and to another sort of outcome in 3. On bare oxides alone, it found a lower one in 4 of 7. "], "members": [{"member": "0", "note": "F* + AlCl(CH₃)₂ → Cl* + AlF(CH₃)₂. The surfaces before and after are each in the lowest form that was found with the ligand on that atom, and not the path's own. Any moves count from a rebuilt surface, 0.06 eV below the prepared one in r²SCAN+rVV10, in which the Zr atom has 6 F as neighbours. r²SCAN+rVV10 chose those forms, and in rev-vdW-DF2, RPBE and HSE06-D3(BJ) the path's own starting surface is lower, and in RPBE the path's own product is lower. Its own record lists a doubt.", "r²SCAN+rVV10": 0.04, "rev-vdW-DF2": 0.04, "RPBE": 0.12, "HSE06-D3(BJ)": 0.04, "ωB97M-V": 0.07}, {"member": "1", "note": "F* + AlCl(CH₃)₂ → Cl* + AlF(CH₃)₂. The surfaces before and after are each in the lowest form that was found with the ligand on that atom, and not the path's own. r²SCAN+rVV10 chose those forms, and in rev-vdW-DF2, RPBE and HSE06-D3(BJ) the path's own starting surface is lower. Its own record lists a doubt.", "r²SCAN+rVV10": 0.15, "rev-vdW-DF2": -0.05, "RPBE": -0.44, "HSE06-D3(BJ)": -0.03, "ωB97M-V": 0.17}, {"member": "2", "note": "F* + AlCl(CH₃)₂ → Cl* + AlF(CH₃)₂. The forms with several ligands are from one search alone. The surface after is in the lowest form that was found with the ligand on that atom, and not the path's own. Its own record lists a doubt.", "r²SCAN+rVV10": 0.07, "rev-vdW-DF2": 0.01, "RPBE": 0.1, "HSE06-D3(BJ)": -0.01, "ωB97M-V": 0.08}], "agreement": {"margin": 0.03, "all methods but RPBE": {"on_each_member's_sign": {"agree": 1, "disagree": 1, "too_close_to_tell": 1}, "on_each_pair's_order": {"agree": 0, "disagree": 2, "too_close_to_tell": 1}}, "all methods": {"on_each_member's_sign": {"agree": 1, "disagree": 1, "too_close_to_tell": 1}, "on_each_pair's_order": {"agree": 0, "disagree": 2, "too_close_to_tell": 1}}, "rev-vdW-DF2 against r²SCAN+rVV10": {"on_each_member's_sign": {"agree": 1, "disagree": 1, "too_close_to_tell": 1}, "on_each_pair's_order": {"agree": 0, "disagree": 2, "too_close_to_tell": 1}, "mean_difference": -0.0867, "mean_absolute_difference_as_percent_of_the_mean_size": 100.0, "mean_absolute_difference_in_changes_between_members_as_percent_of_their_mean_size": 181.8}, "HSE06-D3(BJ) against r²SCAN+rVV10": {"on_each_member's_sign": {"agree": 1, "disagree": 0, "too_close_to_tell": 2}, "on_each_pair's_order": {"agree": 0, "disagree": 1, "too_close_to_tell": 2}, "mean_difference": -0.0867, "mean_absolute_difference_as_percent_of_the_mean_size": 100.0, "mean_absolute_difference_in_changes_between_members_as_percent_of_their_mean_size": 163.6}, "ωB97M-V against r²SCAN+rVV10": {"on_each_member's_sign": {"agree": 3, "disagree": 0}, "on_each_pair's_order": {"agree": 2, "disagree": 0, "too_close_to_tell": 1}, "mean_difference": 0.02, "mean_absolute_difference_as_percent_of_the_mean_size": 23.1, "mean_absolute_difference_in_changes_between_members_as_percent_of_their_mean_size": 18.2}, "RPBE against r²SCAN+rVV10": {"on_each_member's_sign": {"agree": 2, "disagree": 1}, "on_each_pair's_order": {"agree": 0, "disagree": 2, "too_close_to_tell": 1}, "mean_difference": -0.16, "mean_absolute_difference_as_percent_of_the_mean_size": 269.2, "mean_absolute_difference_in_changes_between_members_as_percent_of_their_mean_size": 609.1}}}]}